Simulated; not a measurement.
{"formula": "KNaIrF6", "space_group": "P312", "property": "relaxed structure and formation energy", "method": {"name": "r²SCAN", "program": "Our DFT code, and our DFT code for spin–orbit coupling, in r²SCAN's locally collinear form", "known_error": "On oxides and halides in our tests, it missed measured formation enthalpies by 0.07 eV per atom and volumes by 1% on average. Its competing phases and elements may have used any of our builds. Put on one zero, their energies agreed within 0.13 meV per atom in nine of ten, but about one magnetic run in fifty ended in another state."}, "notes": ["A learned potential took the relaxation's first steps, and DFT finished it. No distortion of lower symmetry was looked for, except any that an order of spins or orbitals brings, so the crystal may be unstable against one.", "The values with spin–orbit coupling rest on a further run, with no atom moved and the spins started along c. All the others leave it out. In our tests on six compounds, our DFT code and VASP differed by 0.01 eV per atom on average in the coupling's effect on the formation energy.", "The hull is built from a list of measured and predicted phases of these elements, in the same method. Most of those were relaxed by a learned potential and then loosely by DFT, which in a few left the potential's cell as it was.", "In our tests the cohesive energies of 22 transition metals missed by 0.4 eV per atom on average, and a compound carries its elements' errors in proportion.", "The formation energy is relative to bcc K, bcc Na, fcc Ir and F₂ molecules.", "Our list of phases has no other structure of this formula, so none was compared.", "The magnetic orders were compared without spin–orbit coupling, which is strong on Ir, and can change which is lowest.", "r²SCAN can choose the wrong magnetic order, or give one to a crystal that really has none."], "caution": "Some of these results are doubtful; see the notes after them.", "values": {"formation_energy_eV_per_atom": -2.367, "energy_above_hull_meV_per_atom": 22, "cohesive_energy_eV_per_atom": 3.96, "band_gap_eV": 0.53, "gap_is_direct": false, "least_direct_gap_eV": 0.58, "density_g_per_cm3": 4.0, "volume_Å3_per_atom": 16.98, "magnetic_order": "ferromagnetic", "kind_of_order_is_decided_in_this_method": false, "net_moment_μB_per_formula_unit": 1.0, "formation_energy_with_spin_orbit_eV_per_atom": -2.407, "band_gap_with_spin_orbit_eV": 0.84, "dimensions_of_bonding": 3, "is_polar": false, "nearest_neighbours_Å": {"Ir–F": 1.95, "Na–F": 2.3, "K–F": 2.65}, "neighbours": {"K": "6 F at 2.65 Å [KF₆ octahedron, angles 85 to 102°]", "Na": "6 F at 2.30 Å [NaF₆ octahedron, angles 72 to 99°]", "Ir": "6 F at 1.95 Å [IrF₆ octahedron]", "F": "1 Ir at 1.95 Å, 1 Na at 2.30 Å and 1 K at 2.65 Å"}, "shortest_distances_of_other_pairs_Å": {"Na–Ir": 3.27}, "lowest_mixture_of_other_formulas": [{"formula": "K2IrF6", "space_group": "P-3m1", "share_of_atoms": 0.5, "formation_energy_eV_per_atom": -2.426, "structure_is_from": "the Materials Project"}, {"formula": "Na2IrF6", "space_group": "P4_2/mnm", "share_of_atoms": 0.5, "formation_energy_eV_per_atom": -2.352, "structure_is_from": "OQMD"}], "energy_above_that_mixture_meV_per_atom": 22}, "structure": {"cell": {"a": 5.664, "c": 5.499}, "sites": [["K", "1a", 0, 0, 0], ["Na", "1d", "1/3", "2/3", 0.5], ["Ir", "1f", "2/3", "1/3", 0.5], ["F", "6l", 0.3858, 0.046, 0.6995]], "relaxed_in": "r²SCAN", "before_relaxation": {"source": "a calculated one from the Alexandria database", "space_group": "P312", "cell": {"a": 5.797, "c": 5.451}, "sites": [["K", "1a", 0, 0, 0], ["Na", "1d", "1/3", "2/3", 0.5], ["Ir", "1f", "2/3", "1/3", 0.5], ["F", "6l", 0.3887, 0.0468, 0.7021]]}}, "notes_on_the_results": {"notes": ["Another state ties with parallel spins, which are shown by convention.", "The lowest orders that were compared lie within 1 meV per magnetic atom of each other, so in this method the crystal would order only below about 10 K, if at all, unless other pairs of spins couple more strongly.", "Through its 6 F, Na shares edges with 3 Ir. Through its 6 F, Ir shares edges with 3 Na. That count leaves out K.", "The magnetic order is undecided, since the lowest states are too close to rank with confidence.", "The gap depends on the order: in r²SCAN and on the same k-points, another state, with opposed spins and no net moment, has a gap that is 0.09 eV wider.", "The band gap is indirect, from M to Γ. Both edges of the gap belong to the minority spin. The least direct gap within one spin lies at Γ.", "Without a U, the gap in r²SCAN of a compound with moments on an open d shell can be several times too narrow.", "Spin–orbit coupling takes its largest spin moment from 0.53 to 0.07 μB.", "The two runs' gaps are 0.86 eV with the coupling and 0.55 eV without it, and the gap that is given adds that change to the ground state's own.", "With spin–orbit coupling, Ir's spin density can point many ways within each atom, and r²SCAN has no unique form for that. The run with it takes the locally collinear form, which follows the spin's direction at each point. The gap and Ir's spin can depend strongly on that choice, and on the code. The projected form, which is our DFT code's default and takes only the spin along one axis, tends to give narrower gaps, and the multicollinear form wider ones. None is known to be the most accurate. We haven't tested this form's energies or densities of states against another code."]}, "run_times": {"relaxation_and_ground_state": ["The learned potential PET-MAD, first guess at the structure, which DFT may not use (9 atoms): 17 s on 4 vCPUs (AMD EPYC).", "Our DFT code, r²SCAN single point, 9 runs: from 10 s (9 atoms, 96 k-points, light settings) to 37 s (18 atoms, 48 k-points, spin-polarised, light settings) on 4 vCPUs (Intel Xeon), summing to 3.7 min.", "Our DFT code, r²SCAN single point (18 atoms, 192 k-points, spin-polarised): 22 s on 16 vCPUs (AMD EPYC).", "Our DFT code, r²SCAN relaxation (9 atoms, 150 k-points, spin-polarised, 5 steps): 12 s on 16 vCPUs (Intel Xeon).", "Our DFT code, r²SCAN single point with band energies (9 atoms, 384 k-points, bands at 116 k-points, spin-polarised): 30 s on 16 vCPUs (Intel Xeon).", "Our DFT code, r²SCAN single point with band energies (9 atoms, 384 k-points, bands at 15 k-points, spin-polarised): 73 s on 4 vCPUs (Intel Xeon).", "Our DFT code, r²SCAN single point with band energies (9 atoms, 96 k-points, bands at 13 k-points, spin-polarised): 31 s on 4 vCPUs (Intel Xeon).", "Our DFT code, r²SCAN+SOC single point with band energies (9 atoms, 96 k-points, bands at 13 k-points, with a search for the band edges over many further k-points): 3.9 min on 4 vCPUs (Intel Xeon).", "Together these used 55 vCPU-minutes."]}}